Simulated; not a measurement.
{"formula": "Sr2P6O17", "space_group": "P2_1", "property": "spin–orbit splittings at the band edges", "method": {"name": "r²SCAN with spin–orbit coupling", "program": "dft", "known_error": "In our tests on 11 semiconductors with no atom heavier than tellurium, r²SCAN's split-off energies were typically 5% under the measured ones (in Carrier and Wei, arXiv:cond-mat/0403409), while its gaps are usually too narrow, and its spin splittings have had only one test against measurement (Sakano et al., arXiv:1205.3005)."}, "notes": ["The bands, and so the gap, were made self-consistent with spin–orbit coupling, with no atom moved.", "The remaining notes are on the crystal's structure and ground state.", "The gap in r²SCAN is typically 20 to 30% too narrow, by our tests."], "values": {"r²SCAN_gap_without_the_coupling_eV": 6.3, "r²SCAN_gap_with_the_coupling_eV": 6.3, "valence_top_at": "Γ", "conduction_bottom_at": "Γ", "valence_spin_splitting_meV": 0, "valence_spin_splitting_coefficient_α_eV_Å": "under 0.05", "conduction_spin_splitting_meV": 0, "conduction_spin_splitting_coefficient_α_eV_Å": "under 0.05"}, "structure": {"cell": {"a": 7.189, "b": 13.318, "c": 7.204, "beta": 105.33}, "sites": [["Sr", "2a", 0.19, 0, 0.3784], ["Sr", "2a", 0.2155, 0.7143, 0.6716], ["P", "2a", 0.0134, 0.7799, 0.1016], ["P", "2a", 0.2425, 0.4595, 0.0228], ["P", "2a", 0.2592, 0.4911, 0.4466], ["P", "2a", 0.318, 0.2695, 0.4985], ["P", "2a", 0.3243, 0.9666, 0.8817], ["P", "2a", 0.34, 0.1811, 0.8839], ["O", "2a", 0.079, 0.8212, 0.3], ["O", "2a", 0.0946, 0.552, 0.4727], ["O", "2a", 0.1238, 0.1846, 0.8908], ["O", "2a", 0.1443, 0.5239, 0.8617], ["O", "2a", 0.1464, 0.7505, 0.9882], ["O", "2a", 0.1521, 0.3537, 0.031], ["O", "2a", 0.1693, 0.1924, 0.4134], ["O", "2a", 0.2064, 0.3754, 0.4618], ["O", "2a", 0.2269, 0.979, 0.0359], ["O", "2a", 0.2553, 0.5065, 0.2223], ["O", "2a", 0.2469, 0.9033, 0.7091], ["O", "2a", 0.3517, 0.076, 0.7856], ["O", "2a", 0.3634, 0.2614, 0.7338], ["O", "2a", 0.4564, 0.5155, 0.5623], ["O", "2a", 0.455, 0.435, 0.0198], ["O", "2a", 0.479, 0.1921, 0.0709], ["O", "2a", 0.4942, 0.7748, 0.5459]], "relaxed_in": "r²SCAN", "starting_structure": "a measured one from the Crystallography Open Database"}, "ground_state": {"method": "r²SCAN", "program": "dft", "energy_above_hull_meV_per_atom": 0, "magnetic_order": "none"}, "notes_on_the_results": {"notes": ["Without the coupling, neither edge is a threefold level that lies clear of the other bands, so no split-off energy is given.", "Spins at the valence edge: the band's two branches lie within 1 meV of each other. Near Γ they have no splitting that is linear in k, or one with a coefficient under 0.05 eV Å. The fit gives about 0.005, which is too small to be resolved here.", "Spins at the conduction edge: the band's two branches lie within 1 meV of each other. Near Γ they have no splitting that is linear in k, or one with a coefficient under 0.05 eV Å."]}, "run_times": {"this_property": ["r²SCAN+SOC single point with band energies (50 atoms, 20 k-points, with a search for the band edges over many further k-points): 5.8 min on 16 vCPUs (AMD EPYC)."]}}